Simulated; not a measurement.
{"material": "P6₃/mmc La(0001) on Fm-3m Au(111)", "family": "joints between two conductors", "design": {"substrate": "Au", "film": "La", "fit": 1}, "method": "One abrupt interface between two stoichiometric slabs in vacuum, at 0 K, with the film strained to the substrate. Indices are on the axes of each space group's standard setting. Each crystal was relaxed beforehand in r²SCAN+rVV10 in VASP. The learned potential PET-MAD ranked its faces and endings, and with D3 chose the arrangement, and but for magnetic metals and some other magnets set the film's thinning and inner displacements and each slab's far face, which DFT holds as they are. r²SCAN+rVV10 in our DFT code (PAW, 480 eV, dipole correction) relaxed up to 6 Å on each side of the interface, and the same atoms of each slab alone, for up to three pairs of endings. The values are those of the pair with the highest work of separation less the cost of its two cuts, which is the potential's less what the bare slabs gain in DFT.", "check_against_measurements": {"summary": "The works were compared with published values for 30 pairs. The 6 pairs of solid elements, whose values rest on estimated surface energies, were 0.27 J/m² off (root mean square), but the 24 of a metal on a carbide, nitride or boride, mostly measured as liquid drops and then raised by 28% (the median by which the solid metals' calculated surface energies exceed their liquids' measured surface tensions), were 1.3 J/m² too high on average, and their differences hardly beat predicting none (1.15 against 1.26 J/m²). The work functions of 41 faces, nearly all of elements, were 0.31 eV off, and 0.11 eV too low on average. Works between other compounds, and the distance, are unchecked. About a fifth of the library was added after this comparison: most of its magnets, ordered alloys and semimetals, every crystal of over 24 atoms, and those with Pr, Nd or a noble gas.", "properties": {"work of separation": {"bar": "missed, with an error in a change of 1.18 J/m², against a bar of 0.45 and 1.44 for predicting no change", "least_change_taken_as_resolved": "1.45 J/m²"}, "contact potential": {"bar": "missed, with an error in a change of 0.41 eV, against a bar of 0.30 and 0.82 for predicting no change", "least_change_taken_as_resolved": "0.45 eV"}}}, "warnings": ["Nothing tests how far the two crystals would react in time, or whether this interface could be grown. Other faces, endings or oxygen contents can give very different values."], "caution": "Some of these results are doubtful; see the notes after them.", "substrate": {"formula": "Au", "space_group": "Fm-3m", "lattice_lengths_A": [4.112, 4.112, 4.112], "face": "(111)", "cells_in_the_ending": 1, "outer_planes_before_relaxing": "Au, Au at 2.4 Å", "bare_work_function_eV": 5.28}, "film": {"formula": "La", "space_group": "P6_3/mmc", "lattice_lengths_A": [3.75, 3.75, 11.956], "face": "(0001)", "cells_in_the_ending": 1, "outer_planes_before_relaxing": "La, La at 3.0 Å", "note": "The lattice lengths are the unstrained crystal's, and the bare levels the strained film's.", "bare_work_function_eV": 3.39}, "fit": "7 cells of La(0001) on 12 of Au(111), with [1-540] along [1-21], in 87.8 Å² and 88 atoms; the film is strained by +1.5% and +1.5% in the plane and −1.5% along its normal", "values": {"work_of_separation_J_per_m2": 3.07, "shortest_distance_across_A": 2.94, "contact_potential_eV": -1.89}, "standard_errors": {}, "definitions": {"work_of_separation_J_per_m2": "The energy to part the interface into two relaxed slabs, with the film still strained.", "shortest_distance_across_A": "The shortest distance between an atom of the substrate and one of the film.", "contact_potential_eV": "The film's work function less the substrate's, on the bare faces that join."}, "search": ["the learned potential PET-MAD, with D3's dispersion, relaxed 32 placings, and has a work of separation of 2.72 J/m² for this one", "La ends, before relaxing and in one cell of its face, in La, La at 3.0 Å"], "other_endings": [], "bonding": "shortest distance across 2.94 Å (La–Au, the film's atom first); contacts within 1.17 times their covalent radii and 0.7 Å of both atoms' shortest: La–Au 33.0 per nm² at 2.94–3.63 Å", "structure": {"cell_A": [[0.0, 10.071, 0.0], [-8.722, -5.036, 0.0], [0.0, 0.0, 34.56]], "symbols": "Au Au Au Au Au Au Au Au Au Au Au Au Au Au Au Au Au Au Au Au Au Au Au Au Au Au Au Au Au Au Au Au Au Au Au Au Au Au Au Au Au Au Au Au Au Au Au Au Au Au Au Au Au Au Au Au Au Au Au Au La La La La La La La La La La La La La La La La La La La La La La La La La La La La", "substrate_atoms": 60, "positions_from_the_learned_potential_A": [[-7.27, -0.84, 6.91], [-7.27, -2.52, 9.34], [-5.81, -1.68, 11.71], [-7.26, -0.83, 14.16], [-6.47, -2.37, 16.58], [-4.36, -0.84, 6.91], [-4.36, 7.55, 9.34], [-2.91, -1.68, 11.71], [-4.29, -0.88, 14.09], [-3.75, -1.95, 16.93], [-5.81, 1.68, 6.91], [-5.81, -0.0, 9.34], [-4.36, 0.84, 11.71], [-5.68, 1.69, 13.94], [-5.43, 0.23, 16.37], [-7.27, 4.19, 6.91], [-7.27, 2.51, 9.34], [-5.81, 3.36, 11.71], [-7.33, 4.28, 14.04], [-7.28, 2.31, 16.04], [-2.91, 1.68, 6.91], [-2.91, -0.0, 9.34], [-1.45, 0.84, 11.71], [-2.82, 1.73, 14.2], [-2.7, 0.63, 16.92], [-4.36, 4.19, 6.91], [-4.36, 2.51, 9.34], [-2.91, 3.36, 11.71], [-4.34, 4.24, 14.13], [-4.58, 2.82, 16.63], [-5.81, 6.71, 6.91], [-5.81, 5.03, 9.34], [-4.36, 5.88, 11.71], [-5.8, 6.7, 14.08], [-6.25, 5.02, 16.64], [-8.72, -3.36, 6.91], [-8.72, 5.03, 9.34], [-7.27, 5.88, 11.71], [-8.7, -3.3, 14.48], [-0.25, 9.55, 16.64], [-1.45, 4.19, 6.91], [-1.45, 2.51, 9.34], [0.0, 3.36, 11.71], [-1.42, 4.21, 14.15], [-1.72, 3.19, 16.73], [-2.91, 6.71, 6.91], [-2.91, 5.03, 9.34], [-1.45, 5.88, 11.71], [-2.94, 6.73, 14.24], [-3.43, 5.35, 16.76], [-8.72, 1.68, 6.91], [-8.72, -0.0, 9.34], [-7.27, 0.84, 11.71], [-0.14, 6.67, 14.0], [-8.17, -0.23, 17.04], [-1.45, 9.23, 6.91], [-1.45, 7.55, 9.34], [0.0, 8.39, 11.71], [-1.49, -0.79, 14.14], [-1.22, 6.97, 16.81], [-4.27, -1.01, 27.65], [-5.91, 0.43, 24.91], [-7.88, -0.47, 21.96], [-7.26, 2.9, 18.87], [-6.76, -3.88, 27.65], [-8.4, -2.45, 24.91], [-1.68, 1.8, 21.96], [-1.31, 5.18, 19.33], [-3.02, 5.47, 27.65], [-4.66, 6.9, 24.91], [-6.88, 6.06, 21.9], [-5.88, -0.55, 19.23], [-0.53, 8.35, 27.65], [-2.17, -0.29, 24.91], [-4.25, -1.12, 22.02], [-3.52, 2.42, 19.41], [-5.51, 2.59, 27.65], [-7.16, 4.03, 24.91], [-0.41, 8.13, 22.11], [-8.55, -3.27, 18.44], [-1.78, 1.87, 27.65], [-3.42, 3.31, 24.91], [-5.46, 2.5, 21.92], [-4.95, 6.11, 19.22], [-8.01, -0.29, 27.65], [-0.93, 6.18, 24.91], [-2.97, 5.34, 22.06], [-2.02, 8.88, 19.33]], "relaxed_positions_A": [[-7.27, -0.84, 6.91], [-7.27, -2.52, 9.34], [-5.81, -1.68, 11.71], [-7.27, -0.9, 14.1], [-6.63, -2.48, 16.58], [-4.36, -0.84, 6.91], [-4.36, 7.55, 9.34], [-2.91, -1.68, 11.71], [-4.31, -0.89, 14.06], [-3.88, -2.09, 16.79], [-5.81, 1.68, 6.91], [-5.81, -0.0, 9.34], [-4.36, 0.84, 11.71], [-5.77, 1.65, 13.94], [-5.49, 0.14, 16.4], [-7.27, 4.19, 6.91], [-7.27, 2.51, 9.34], [-5.81, 3.36, 11.71], [-7.3, 4.22, 14.07], [-7.3, 2.22, 16.21], [-2.91, 1.68, 6.91], [-2.91, -0.0, 9.34], [-1.45, 0.84, 11.71], [-2.84, 1.7, 14.1], [-2.75, 0.52, 16.77], [-4.36, 4.19, 6.91], [-4.36, 2.51, 9.34], [-2.91, 3.36, 11.71], [-4.33, 4.27, 14.04], [-4.57, 2.73, 16.35], [-5.81, 6.71, 6.91], [-5.81, 5.03, 9.34], [-4.36, 5.88, 11.71], [-5.81, 6.68, 14.07], [-6.29, 4.9, 16.74], [-8.72, -3.36, 6.91], [-8.72, 5.03, 9.34], [-7.27, 5.88, 11.71], [-8.71, -3.37, 14.43], [-0.27, 9.52, 16.58], [-1.45, 4.19, 6.91], [-1.45, 2.51, 9.34], [0.0, 3.36, 11.71], [-1.42, 4.19, 14.08], [-1.72, 3.07, 16.63], [-2.91, 6.71, 6.91], [-2.91, 5.03, 9.34], [-1.45, 5.88, 11.71], [-2.91, 6.72, 14.23], [-3.48, 5.23, 16.77], [-8.72, 1.68, 6.91], [-8.72, -0.0, 9.34], [-7.27, 0.84, 11.71], [-0.09, 6.67, 14.01], [-8.29, -0.31, 16.83], [-1.45, 9.23, 6.91], [-1.45, 7.55, 9.34], [0.0, 8.39, 11.71], [-1.48, -0.83, 14.07], [-1.31, 6.95, 16.79], [-5.83, 1.52, 27.77], [-7.47, 2.96, 25.04], [-7.85, 0.72, 22.08], [-7.46, 3.01, 19.04], [-8.32, -1.35, 27.77], [-9.97, 0.08, 25.04], [-1.61, 2.8, 22.06], [-1.36, 5.16, 19.23], [-4.59, 8.0, 27.77], [-6.23, 9.43, 25.04], [-6.72, 7.18, 22.06], [-6.14, -0.58, 19.19], [-2.09, 10.88, 27.77], [-3.74, 2.24, 25.04], [-4.11, -0.03, 22.1], [-3.71, 2.39, 19.16], [-7.08, 5.12, 27.77], [-8.72, 6.56, 25.04], [-0.33, 9.39, 22.04], [-8.7, -3.39, 18.54], [-3.34, 4.4, 27.77], [-4.98, 5.84, 25.04], [-5.34, 3.58, 22.05], [-4.97, 6.08, 19.22], [-9.57, 2.24, 27.77], [-2.49, 8.72, 25.04], [-2.89, 6.47, 22.08], [-2.32, 8.79, 19.22]], "largest_force_eV_per_A": 0.07}, "notes_on_the_results": {"warnings": ["Alone, the slab of La has rearranged, moving an atom of La by 2.2 Å. Its bare levels are that slab's, and the work is measured against it."]}, "run_times": ["structure search with the learned potential PET-MAD and D3 (88 atoms): 152 s on 16 vCPUs (Intel Xeon).", "r²SCAN+rVV10 relaxation of a slab in our DFT code, 3 runs (60 to 88 atoms): 89 to 1,237 s each on 16 vCPUs (AMD EPYC, Intel Xeon).", "r²SCAN+rVV10 single point of a slab in our DFT code, 2 runs (60 to 88 atoms): 122 to 606 s each on 16 vCPUs (AMD EPYC, Intel Xeon).", "r²SCAN+rVV10 relaxation of a slab in our DFT code (28 atoms): 166 s on 16 vCPUs (AMD EPYC).", "r²SCAN+rVV10 single point of a slab in our DFT code (28 atoms): 148 s on 16 vCPUs (AMD EPYC)."]}